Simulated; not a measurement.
{"formula": "ZrW2O8", "space_group": "P-3m1", "property": "relaxed structure and formation energy", "method": {"name": "r²SCAN+rVV10", "program": "dft", "known_error": "On layered crystals in our tests, it missed measured formation enthalpies by 0.08 eV per atom and volumes by 1.9% on average. Its competing phases and elements may have used one too. Put on one zero, their energies agreed within 0.13 meV per atom in nine of ten, but about one magnetic run in fifty ended in another state."}, "notes": ["The values with spin–orbit coupling rest on a further run, with no atom moved. All the others leave it out.", "The hull is built from a list of measured and predicted phases of these elements, in the same method. Most of those were relaxed by a learned potential and then loosely by DFT, which in a few left the potential's cell as it was.", "In our tests the cohesive energies of 22 transition metals missed by 0.4 eV per atom on average, and a compound carries its elements' errors in proportion.", "A label such as O1 counts that element's sites, in the structure's order.", "In a wide-gap oxide of Ti, V, Nb, Ta, Mo or W, the gap in r²SCAN+rVV10 is typically 0 to 15% below the measured edge of absorption, by our tests."], "caution": "Some of these results are doubtful; see the notes after them.", "values": {"formation_energy_eV_per_atom": -2.651, "energy_above_hull_meV_per_atom": 82, "cohesive_energy_eV_per_atom": 6.79, "band_gap_eV": 4.01, "gap_is_direct": false, "least_direct_gap_eV": 4.06, "density_g_per_cm3": 5.86, "volume_Å3_per_atom": 15.12, "magnetic_order": "none", "formation_energy_with_spin_orbit_eV_per_atom": -2.641, "band_gap_with_spin_orbit_eV": 3.92, "least_direct_gap_with_spin_orbit_eV": 3.92, "dimensions_of_bonding": 2, "is_polar": false, "nearest_neighbours_Å": {"W–O": 1.72, "Zr–O": 2.08}, "neighbours": {"Zr": "6 O at 2.08 Å [ZrO₆ octahedron]", "W": "4 O (1 at 1.72 and 3 at 1.79 Å) [WO₄ tetrahedron]", "O1": "1 W at 1.72 Å", "O2": "1 W at 1.79 Å and 1 Zr at 2.08 Å (W–O–Zr 164°)"}, "shortest_distances_of_other_pairs_Å": {"Zr–W": 3.83, "W–W": 3.99}, "lowest_mixture_of_other_formulas": [{"formula": "WO3", "space_group": "P-1", "share_of_atoms": 0.727, "formation_energy_eV_per_atom": -2.332, "structure_is_from": "the Materials Project"}, {"formula": "ZrO2", "space_group": "P2_1/c", "share_of_atoms": 0.273, "formation_energy_eV_per_atom": -3.802, "structure_is_from": "the Materials Project"}], "energy_above_that_mixture_meV_per_atom": 82}, "measured": ["Measured on ZrW2O8 (P213): band gap 4.0 eV (powder).", "Measured on Zr(WO4)2 (P213): band gap 4.0 eV.", "Measured on ZrW2O8 (cubic, P213): density 5210 kg/m³.", "Measured on ZrW2O8 (P213): density 5.072 g/cm³.", "Measured on ZrW2O8 (cubic, ordered, P213): density 5.0345 g/cm³ (0.3 K).", "Measured on Zr(WO4)2 (P213): optical gap 4.0 eV (at an unstated temperature).", "Measured on ZrW2O8 (P213): volume 17.44 Å³/atom (diffraction)."], "structure": {"cell": {"a": 5.955, "c": 5.417}, "sites": [["Zr", "1a", 0, 0, 0], ["W", "2d", "1/3", "2/3", 0.3132], ["O", "2d", "1/3", "2/3", 0.631], ["O", "6i", 0.1675, 0.8325, 0.2133]], "relaxed_in": "r²SCAN+rVV10", "before_relaxation": {"source": "a calculated one from the Alexandria database", "space_group": "P-3m1", "cell": {"a": 5.984, "c": 6.443}, "sites": [["Zr", "1a", 0, 0, 0], ["W", "2d", "1/3", "2/3", 0.2816], ["O", "2d", "1/3", "2/3", 0.5543], ["O", "6i", 0.1667, 0.8333, 0.1859]]}}, "notes_on_the_results": {"notes": ["DFT reaches this structure both by itself and after a learned potential has taken the relaxation's first steps. No distortion of lower symmetry was looked for, except any that an order of spins or orbitals brings, so the crystal may be unstable against one.", "In a separate calculation of its elastic constants at 0 K, a strain lowered the structure's energy, so it came out mechanically unstable. These values are for it undistorted.", "The crystal's relaxation moved far from the starting structure.", "The strongest bonds, judged by their lengths, form layers, and the shortest contact between those is O–O at 3.09 Å.", "The formation energy is relative to ω-Zr (lower in r²SCAN+rVV10 than its usual form), bcc W and O₂ molecules.", "Another structure of this formula, one built by analogy with a form of ZrMo₂O₈, in space group C2/m, lies 20 meV per atom below the crystal. That structure has a formation energy of −2.671 eV per atom and 14.3 Å³ per atom, and is listed with 11 atoms in its primitive cell. On its own mesh of k-points, that structure's gap is 3.8 eV in r²SCAN+rVV10.", "Another structure of this formula, a measured one (COD 1000396) in space group P2_13, lies 4 meV per atom above the crystal, which counts as a tie, and its volume is about 16% larger.", "No moments survive from a start with parallel spins.", "The band gap is indirect, from a point near k = (0, 0.29, 0.14) to Γ. The least direct gap lies at Γ. Here k is in the reciprocal axes of the conventional cell."]}, "run_times": {"relaxation_and_ground_state": ["The learned potential PET-MAD, first guess at the structure, which DFT may not use (11 atoms): 13 s on 4 vCPUs (Intel Xeon).", "r²SCAN+rVV10 single point, 3 runs (11 atoms): from 6 s (48 k-points) to 11 s (4×4×4 k-mesh, spin-polarised) on 4 vCPUs (AMD EPYC), summing to 27 s.", "r²SCAN+rVV10 relaxation, 4 runs (11 atoms): from 7 s (48 k-points, 2 steps) to 20 s (4×4×4 k-mesh, 11 steps) on 4 vCPUs (AMD EPYC), summing to 47 s.", "r²SCAN+rVV10 relaxation (11 atoms, 336 k-points, 2 steps): 7 s on 16 vCPUs (AMD EPYC).", "r²SCAN+rVV10 single point with band energies, 2 runs (11 atoms, 80 k-points): 7 s (bands at 52 k-points) and 7 s (bands at 15 k-points) on 4 vCPUs (AMD EPYC).", "r²SCAN+rVV10+SOC single point with band energies (11 atoms, 48 k-points, bands at 9 k-points): 6 s on 16 vCPUs (AMD EPYC).", "Together these used 10 vCPU-minutes."]}}